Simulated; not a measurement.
{"formula": "CrCo3Ni2", "space_group": "C2/m", "property": "Bader charges", "method": {"name": "r²SCAN, with Bader's analysis of the density", "program": "our DFT code", "known_error": "In our tests on over 100 crystals, our DFT code's and VASP's mean charges of an element differed by 0.01 e in the median, and by about 0.3 e at most, in perchlorates, where our DFT code's match a calculation with all the electrons."}, "notes": ["Sites are numbered by element in the order of the structure's list, and are given only where an element's atoms differ by 0.05 e or more.", "A Bader charge is not an oxidation state: in a salt it's usually smaller, and in an alloy it also counts how the atoms share the space.", "Our own script averages the atoms' charges, and gives any maximum of the density on a bond between two like atoms of a non-metal or metalloid to those atoms.", "Electrons between the atoms, as in an electride, count as an atom's unless the density has a maximum there.", "The remaining notes are on the crystal's structure and ground state.", "r²SCAN puts the magnetic metals Cr, Fe and Co too low in energy beside many of their compounds, so one that has been made can seem unstable, most of all where that element is among its competing phases.", "r²SCAN can give a metal moments that are too large, or that the real one lacks, and can choose the wrong order."], "structure": {"cell": {"a": 8.78, "b": 4.913, "c": 7.369, "beta": 123.71}, "sites": [["Cr", "4i", 0.2463, 0, 0.6623], ["Co", "4g", 0, 0.2456, 0], ["Co", "8j", -0.0021, 0.2524, 0.3287], ["Ni", "4i", 0.2491, 0, 0.9998], ["Ni", "4i", 0.2521, 0, 0.3335]], "relaxed_in": "r²SCAN", "starting_structure": "a calculated one from the Alexandria database"}, "values": {"mean_charges_e": {"Cr": 0.78, "Co": -0.06, "Ni": -0.29}, "charges_of_unlike_sites_e": {"Co1": 0.0, "Co2": -0.1, "Ni1": -0.2, "Ni2": -0.39}, "mean_basin_volumes_Å3": {"Cr": 9.8, "Co": 11.2, "Ni": 11.4}}, "ground_state": {"method": "r²SCAN", "program": "our DFT code", "energy_above_hull_meV_per_atom": 111, "magnetic_order": "ferrimagnetic"}, "run_times": {"this_property": ["Our DFT code, r²SCAN single point with Bader charges (12 atoms, 640 k-points, spin-polarised): 2.2 min on 16 vCPUs (Intel Xeon)."]}}